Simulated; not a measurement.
{"formula": "Y3In3USe8", "space_group": "R-3m", "property": "effective masses", "method": {"name": "r²SCAN+rVV10 without spin–orbit coupling or phonons, as the bare bands' conductivity masses, averaged over each edge's carriers at 300 K", "program": "The DFT code and BoltzTraP2 26.3.1"}, "notes": ["A carrier's mass is the harmonic mean over directions.", "The distance to the next band is the least at one k-point, among the states within 0.1 eV of the edge.", "The masses are averaged over magnetic domains.", "The moments are held in their order, which a real crystal may have lost at 300 K. Another order, even of nearly the same energy, can halve or double a heavy mass.", "Values are capped at 50 mₑ. A heavier mass is only rough, and the interpolation's noise can make it far too light.", "In reality an actinide's 5f bands are much changed by spin–orbit coupling and by correlation, which are left out, so the figures for any edge that is made of them are only a rough guide.", "The remaining notes are on the crystal's structure and ground state.", "A partly filled 5f shell has several states in r²SCAN, and a calculation can end in one that is up to 0.1 eV per atom above the lowest, with another gap and another ranking of the magnetic orders.", "The ground state's moments on uranium are the spins alone, without the orbital moments that spin–orbit coupling brings. The real moments on uranium, and their order, may be quite different, or they may vanish.", "r²SCAN puts the filled 5f levels of uranium too high and the empty ones too low, so the real gap may be much wider than r²SCAN's.", "r²SCAN+rVV10 can choose the wrong magnetic order, or give one to a crystal that really has none."], "caution": "Some of these results are doubtful; see the notes after them.", "values": {"electron_mass_mₑ": 9.2, "electron_masses_by_direction_mₑ": {"in the ab plane": 6.3, "along c": "over 50"}, "electron_density_of_states_mass_mₑ": 7.9, "effective_density_of_conduction_states_at_300_K_per_cm3": 5.6e+20, "distance_to_the_next_conduction_band_of_its_spin_eV": 0.09, "hole_mass_mₑ": 0.33, "hole_masses_by_direction_mₑ": {"in the ab plane": 0.54, "along c": 0.19}, "hole_density_of_states_mass_mₑ": 0.37, "effective_density_of_valence_states_at_300_K_per_cm3": 5.7e+18, "distance_to_the_next_valence_band_of_its_spin_eV": 0.31}, "structure": {"cell": {"a": 8.224, "c": 22.948}, "sites": [["Y", "9d", 0.5, 0, 0.5], ["In", "9e", 0.5, 0, 0], ["U", "3b", 0, 0, 0.5], ["Se", "6c", 0, 0, 0.2364], ["Se", "18h", 0.1655, 0.8345, 0.5696]], "relaxed_in": "r²SCAN+rVV10", "starting_structure": "a calculated one from the Alexandria database"}, "ground_state": {"method": "r²SCAN+rVV10", "program": "dft", "energy_above_hull_meV_per_atom": 58, "magnetic_order": "antiferromagnetic"}, "notes_on_the_results": {"notes": ["Electrons: 6.28 mₑ in the ab plane and 140 along c, with a harmonic mean of 9.22. Their density-of-states mass, with all bands and valleys, is 7.89 mₑ. At the edge's own wavevector, the next band of its spin lies 0.21 eV higher. Among the states within 0.1 eV of the edge, that vertical distance falls to about 0.09 eV.", "The gap of these bands, 0.39 eV, is well under HSE06's, 1.12, so a light band's mass is probably too light.", "The magnetic cell is twice as large as the crystal's primitive cell. That folds the bands, so the next band can be the same one, brought from another wavevector.", "The remaining notes are on the crystal's structure and ground state.", "A distortion to a lower symmetry strains the crystal by up to 0.3%, which is averaged out in the structure that is given.", "The ground state's band edges weren't searched for again with spin–orbit coupling, so its gap with that may be too wide."], "on_the_method": {"known_error": "We have no test on magnets or on bands as narrow as its electrons', whose masses depend strongly on the functional, and whose real carriers often hop as small polarons."}}, "run_times": {"this_property": ["r²SCAN+rVV10 single point with band energies, 7 runs (30 atoms, 48 k-points, spin-polarised): from 3.5 min (bands at 320 k-points) to 24 min (bands at 279 k-points) on 16 vCPUs, summing to 59 min.", "BoltzTraP2, band interpolation and Boltzmann transport (30 atoms, 12 bands, 752 irreducible k-points): 38 s on 4 vCPUs (AMD EPYC).", "Together these used 16 vCPU-hours."]}}